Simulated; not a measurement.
{"subject": "Diffusion of one Mn adatom on monolayer h-BN", "series": ["Adatoms on monolayer h-BN, in which the adatom changes", "Mn adatoms on free-standing monolayers, in which the monolayer changes"], "substrate": "The cell has B₂₅N₂₅ and one adatom, in 12.50 × 12.50 Å at 60°, and is 15.5 Å high. The sheet is free-standing, with no atom held, and its unstrained r²SCAN+rVV10 lattice constant is 2.499 Å. The clean slab was relaxed in each semilocal method, also from one random shake, which found nothing lower by over 0.02 eV.", "method": {"r²SCAN+rVV10": "Plane-wave PAW in the DFT code, with a cutoff of 510 eV (the middle of a smooth one), 2 × 2 k-points centred on Γ, Gaussian smearing of 0.01 eV extrapolated to zero, and a dipole correction. Spin is collinear, with a free moment. Each site and saddle is converged to 0.03 eV/Å on DFT's own forces, and each saddle's DFT curvature along its path is negative or nearly zero, unless a doubt says otherwise. Forces had an SCF tolerance of 1e-6 eV an atom, which is looser than the default. Each energy had the default, and the program's search for lower electronic states.", "rev-vdW-DF2": "Converged in the same way at its own lattice constant (+0.4%), with a cutoff of 510 eV. Its points began at r²SCAN+rVV10's, and it had no search of its own for other sites or paths.", "PBEsol": "Converged in the same way at its own lattice constant (+0.2%), with a cutoff of 510 eV. r²SCAN+rVV10's points didn't give its barriers, so it had a search of its own, from those paths.", "HSE06+D3(BJ)": "Single points on r²SCAN+rVV10's structures, at 510 eV, with the search for lower electronic states. D3 has its published weights, under which its coefficients can jump along a path, so the barriers are HSE06's without it. Only each route's highest saddle was repeated.", "search": "The learned potential PET-OMat-S v1.0.0, corrected to this case's 257 r²SCAN+rVV10 points, proposed the structures. From 6 unlike places it found 6 sites and traced 8 paths between sites. Exchange with the surface's atoms isn't covered. Every energy here is DFT's, but which sites a saddle joins, and the stability of each point in other directions, rest on that corrected potential.", "left_out": "The energies have no zero-point or thermal part, and no spin–orbit coupling. The cell is neutral, and the surface has no defects but those named."}, "known_errors": ["Against 87 measured barriers on flat faces, mostly of metals, r²SCAN+rVV10's median error is 26% (0.08 eV), more often too high than too low, which misses our mark of 20%. Between cases that share an adatom or a substrate and differ by over 0.1 eV, it has the right order in 169 of 186 pairs, with a mean error of 47% of the mean difference. The measurements have errors too, and those of different laboratories sometimes differ severalfold. Only 9 of them aren't on metals (Ge(001), Si(001), TiO2(110), graphene), and there the median error is 31% (0.09 eV), or 26% in PBEsol.", "Against 26 measured adsorption energies of metal atoms, nearly all on metals, r²SCAN+rVV10's median error is 26% (0.53 eV; always guessing the measured median gives 15%), and it binds too strongly in 21. That misses our mark of 10%.", "A harder search from other starts, begun on another potential, was made for 10 random cases of this sort. It changed 1 of 8 barriers by over 0.03 eV (+0.03 eV), and 1 more had a value in only one of the searches. Rearranged structures are only met by chance, and it met one over 0.1 eV below the usual search's lowest in none of those cases. In one its lowest site was 0.4 eV (15%) higher.", "In 5 random cases on sheets, a wider cell changed barriers by a mean of 0.01 eV (2% of their mean size) and at most 0.02 eV, and adsorption energies by a mean of 0.03 eV (1% of their mean size) and at most 0.08 eV. In 1 case the larger cell gave no barrier."], "meanings": "An adsorption energy is from the clean slab and the free atom, and is negative where the atom binds. A barrier for hopping is the highest saddle on the lowest route that was found from the adatom's lowest site to a copy of it, less that site's energy. A structure counts as rearranged, and not as a site, if an atom of the slab has left its place, or if the adatom lies over 2 Å below where it would touch the slab from above (by covalent radii).", "doubts": ["Some of these results are doubtful; see the notes after them."], "energies_eV": {"barrier for hopping, in the easiest direction": {"r²SCAN+rVV10": 0.002, "rev-vdW-DF2": 0.001, "PBEsol": 0.003, "HSE06": 0.013}, "adsorption energy": {"r²SCAN+rVV10": -0.166, "rev-vdW-DF2": -0.16, "PBEsol": -0.082, "HSE06+D3(BJ)": -0.315}}, "agreement_between_methods": ["The barrier for hopping spans 0.012 eV among these 4 methods.", "The adsorption energy spans 0.233 eV among these 4 methods, or 129% of their mean size.", "They agree on the sign of each energy that more than one of them gives."], "rates_per_second": {"about": "At 25, 100, 250 and 400 °C, for crossing one copy of that saddle from the site that its barrier counts from, by transition-state theory with no tunnelling or recrossing. The prefactors haven't been checked against measurements, and an error of 0.1 eV in a barrier changes a rate 49-fold at 25 °C and 5.6-fold at 400 °C.", "hopping, in the easiest direction": {"prefactor": "6.2e12, 7.8e12, 1.1e13, 1.4e13 (assumed to be kT/h, so these rates may be tenfold off or more)", "note": "The barrier is under 3 kT from 25 °C in r²SCAN+rVV10, rev-vdW-DF2, PBEsol and HSE06. The motion is then no longer by separate hops, and the rate is only a scale.", "r²SCAN+rVV10": "5.7e12, 7.3e12, 1.0e13, 1.4e13", "rev-vdW-DF2": "6.0e12, 7.5e12, 1.1e13, 1.4e13", "PBEsol": "5.5e12, 7.1e12, 1.0e13, 1.3e13", "HSE06": "3.7e12, 5.2e12, 8.2e12, 1.1e13", "fastest_over_slowest": "1.6, 1.5, 1.3, 1.2"}}, "routes_in_r²SCAN+rVV10": {"barrier for hopping, in the easiest direction": "Routes of this height span the whole plane. On the corrected potential one of them has 6 moves, of 0.7, 0.4, 0.5, 0.5, 0.4 and 0.7 Å, and advances by (1.3, 2.2) Å."}, "sites_and_saddles_in_r²SCAN+rVV10": {"lowest site": {"place": "0.2 Å from a hexagon's centre", "nearest_neighbours_A": "1 B at 3.68, 1 N at 3.72, 1 N at 3.73, 1 B at 3.79, 1 B at 3.80, 1 N at 3.83", "height_over_the_clean_slab's_outermost_atom_A": 3.44, "most_displaced_atom_of_the_slab": "N, by 0.03 Å", "adatom's_Bader_charge_e": 0.05, "adatom's_Hirshfeld_moment_muB": 5.02, "cell's_moment_muB": 5.0, "highest_filled_and_lowest_empty_level_at_the_sampled_k_points_from_the_vacuum_eV": {"r²SCAN+rVV10": [-4.49, -2.7], "HSE06+D3(BJ)": [-4.65, -1.5]}, "atoms_around_the_adatom_A": "Mn 0.00 0.00 0.00; B 0.01 -1.25 -3.47; N -1.24 -0.53 -3.47; N 1.26 -0.53 -3.47; B -1.24 0.92 -3.46; B 1.26 0.92 -3.46; N 0.01 1.64 -3.46"}, "saddle of the hop": {"energy_over_the_lowest_site_eV": 0.002, "place": "0.6 Å from a bond's middle", "nearest_neighbours_A": "1 N at 3.46, 1 B at 3.58, 1 B at 3.66, 1 N at 3.91, 1 B at 3.94, 1 N at 3.98, 1 B at 4.09", "height_over_the_clean_slab's_outermost_atom_A": 3.35, "most_displaced_atom_of_the_slab": "N, by 0.06 Å", "adatom's_Bader_charge_e": 0.05, "adatom's_Hirshfeld_moment_muB": 5.01, "cell's_moment_muB": 5.0, "highest_filled_and_lowest_empty_level_at_the_sampled_k_points_from_the_vacuum_eV": {"r²SCAN+rVV10": [-4.47, -2.7], "HSE06+D3(BJ)": [-4.63, -1.51]}, "adatom's_rough_share_of_the_motion_along_the_path": 0.96, "atoms_around_the_adatom_A": "Mn 0.00 0.00 0.00; N 0.44 -0.38 -3.41; B 0.44 1.06 -3.40; B -0.82 -1.11 -3.39; N -0.81 1.78 -3.39; B 1.69 -1.11 -3.38; N -2.06 -0.38 -3.38; B -2.06 1.06 -3.37; N 1.68 1.78 -3.38"}}, "in_the_other_searches": {"PBEsol": {"lowest site": {"place": "a hexagon's centre", "nearest_neighbours_A": "1 N at 3.48, 1 B at 3.50, 1 B at 3.52, 1 N at 3.56, 1 N at 3.58, 1 B at 3.60", "size_of_the_adatom's_moment_muB": 4.99}, "saddle of the easiest hop": {"place": "0.4 Å from a bond's middle", "nearest_neighbours_A": "1 N at 3.17, 1 B at 3.26, 1 B at 3.48, 1 N at 3.65, 1 B at 3.69", "size_of_the_adatom's_moment_muB": 4.98}}}, "clean_surface": {"band_edges_on_a_Γ_centred_3x3_mesh_from_the_vacuum_eV": {"r²SCAN+rVV10": [-6.04, -0.84], "HSE06+D3(BJ)": [-6.57, -0.9]}, "the_same_at_the_k_points_of_the_adatom's_runs,_which_can_miss_the_edges": {"r²SCAN+rVV10": [-6.23, -0.84], "HSE06+D3(BJ)": [-6.77, -0.9]}}, "free_atom": {"moment_muB": {"r²SCAN+rVV10": 5.0, "rev-vdW-DF2": 5.0, "PBEsol": 5.0, "HSE06+D3(BJ)": 5.0}}, "notes_on_the_results": {"doubts": ["The search in r²SCAN+rVV10 and PBEsol ended with a site or path that DFT hadn't converged and that might change a barrier."]}, "run_times": ["r²SCAN+rVV10 scan of a sheet's lattice constant in the DFT code (2 atoms): 7 s on 8 vCPUs (AMD EPYC).", "r²SCAN+rVV10 relaxation of a clean slab (50 atoms): 38 s on 16 vCPUs (AMD EPYC).", "search for sites and paths on the learned potential PET-OMat-S v1.0.0 (51 atoms): 47 s on 8 vCPUs (AMD EPYC).", "r²SCAN+rVV10 single points that steer the search in the DFT code, 8 runs (51 atoms): 52 to 149 s each on 16 vCPUs (AMD EPYC, AMD EPYC 9755, Intel Xeon, Intel Xeon 6975P-C).", "search for sites and paths on the learned potential PET-OMat-S v1.0.0, corrected to the DFT points so far, 26 runs (51 atoms): 131 to 866 s each on 8 vCPUs (AMD EPYC, Intel Xeon).", "r²SCAN+rVV10 points that settle a minimum, and its search for lower states, in the DFT code, 10 runs (51 atoms): 86 to 401 s each on 16 vCPUs (AMD EPYC, Intel Xeon).", "r²SCAN+rVV10 points that settle a saddle, and its search for lower states, in the DFT code, 14 runs (51 atoms): 91 to 789 s each on 16 vCPUs (AMD EPYC, Intel Xeon).", "r²SCAN+rVV10 single point of a clean slab, with the search for lower states, in the DFT code (50 atoms): 35 s on 16 vCPUs (AMD EPYC).", "r²SCAN+rVV10 states of a free atom in the DFT code (1 atoms): 39 s on 8 vCPUs (AMD EPYC).", "r²SCAN+rVV10 single point of a clean slab, for its band edges, in the DFT code (50 atoms): 6 s on one H200.", "r²SCAN+rVV10 single points for the adatom's vibrations in the DFT code, 2 runs (51 atoms): 148 to 158 s each on 16 vCPUs (AMD EPYC 9755).", "rev-vdW-DF2 scan of a sheet's lattice constant in the DFT code (2 atoms): 8 s on 8 vCPUs (AMD EPYC).", "rev-vdW-DF2 relaxation of a clean slab, 2 runs (50 atoms): 7 to 60 s each on 16 vCPUs (AMD EPYC).", "rev-vdW-DF2 single point of a clean slab, with the search for lower states, in the DFT code (50 atoms): 23 s on 16 vCPUs (AMD EPYC).", "rev-vdW-DF2 states of a free atom in the DFT code (1 atoms): 78 s on 8 vCPUs (Intel Xeon).", "rev-vdW-DF2 points that settle a saddle, and its search for lower states, in the DFT code (51 atoms): 219 s on 16 vCPUs (Intel Xeon).", "rev-vdW-DF2 points that settle a minimum, and its search for lower states, in the DFT code, 3 runs (51 atoms): 133 to 280 s each on 16 vCPUs (AMD EPYC, Intel Xeon).", "PBEsol scan of a sheet's lattice constant in the DFT code (2 atoms): 7 s on 8 vCPUs (AMD EPYC).", "PBEsol relaxation of a clean slab, 2 runs (50 atoms): 7 to 28 s each on 16 vCPUs (AMD EPYC).", "PBEsol single point of a clean slab, with the search for lower states, in the DFT code (50 atoms): 20 s on 16 vCPUs (AMD EPYC).", "PBEsol states of a free atom in the DFT code (1 atoms): 24 s on 8 vCPUs (Intel Xeon).", "PBEsol points that settle a saddle, and its search for lower states, in the DFT code, 9 runs (51 atoms): 87 to 470 s each on 16 vCPUs (AMD EPYC, Intel Xeon).", "PBEsol points that settle a minimum, and its search for lower states, in the DFT code, 6 runs (51 atoms): 57 to 194 s each on 16 vCPUs (AMD EPYC, Intel Xeon).", "PBEsol single points that steer the search in the DFT code, 3 runs (51 atoms): 21 to 114 s each on 16 vCPUs (AMD EPYC, Intel Xeon).", "HSE06+D3(BJ) single point of a clean slab, with the search for lower states, in the DFT code (50 atoms): 27 s on one H200.", "HSE06+D3(BJ) states of a free atom in the DFT code (1 atoms): 58 s on 8 vCPUs (Intel Xeon).", "HSE06+D3(BJ) single point of a clean slab, for its band edges, in the DFT code (50 atoms): 14 s on one H200.", "HSE06+D3(BJ) single points, with the search for lower states, in the DFT code (51 atoms): 30 s on one H100.", "r²SCAN+rVV10 points that settle a saddle, and its search for lower states, in the DFT code, 4 runs (51 atoms): 52 to 116 s each on one H100.", "r²SCAN+rVV10 points that settle a minimum, and its search for lower states, in the DFT code (51 atoms): 61 s on one H100."]}